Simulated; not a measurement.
{"formula": "BaLa2ZnS5", "space_group": "I4/mcm", "property": "infrared spectrum", "method": {"name": "r²SCAN, from the harmonic vibrations at Γ and the Born charges", "program": "dft", "known_error": "In our tests of r²SCAN on 200 measured infrared and Raman lines of 41 crystals, half of the frequencies were within 1.6% and nine in ten within 7%, soft ones worst, but no intensity was compared with a measurement."}, "notes": ["By symmetry, the optical modes are 3A1g + 2B1g + 4B2g + 6Eg, seen in Raman spectra alone; 5A2u + 8Eu, seen in infrared spectra alone; and 2A1u + 3A2g + 3B1u + B2u, seen in neither.", "The lines are at their harmonic, transverse frequencies. Stability away from Γ wasn't calculated. Intensities are areas, averaged over directions and for a mole of the formula as it's written. A relative one has the largest as 100, and is null where symmetry forbids the line. Brackets give the direction of the field that is absorbed. Only the main shares of the kinetic energy are given. A line with no motion named may still stretch bonds.", "The remaining notes are on the crystal's structure and ground state.", "The gap in r²SCAN is typically 20 to 30% too narrow, by our tests."], "structure": {"cell": {"a": 8.009, "c": 13.671}, "sites": [["Ba", "4a", 0, 0, 0.25], ["La", "8h", 0.1632, 0.6632, 0], ["Zn", "4b", 0, 0.5, 0.25], ["S", "4c", 0, 0, 0], ["S", "16l", 0.1495, 0.6495, 0.3633]], "relaxed_in": "r²SCAN", "starting_structure": "a measured one from the Crystallography Open Database"}, "values": {"infrared_active_lines": 13, "strongest_line_cm-1": 131, "its_intensity_km_per_mol": 1637, "total_intensity_km_per_mol": 4443, "highest_polar_longitudinal_frequency_cm-1": 388, "lines": [{"frequency_cm-1": 63, "symmetry": "A2g", "relative_intensity": null, "raman_active": false, "kinetic_energy": "Ba 91%"}, {"frequency_cm-1": 63, "symmetry": "Eg", "relative_intensity": null, "raman_active": true, "kinetic_energy": "Ba 63%, La 34%"}, {"frequency_cm-1": 73, "symmetry": "Eu (⊥ c)", "relative_intensity": 0, "raman_active": false, "kinetic_energy": "Ba 74%, La 23%"}, {"frequency_cm-1": 74, "symmetry": "Eg", "relative_intensity": null, "raman_active": true, "kinetic_energy": "Zn 31%, La 31%, Ba 30%"}, {"frequency_cm-1": 75, "symmetry": "B1g", "relative_intensity": null, "raman_active": true, "kinetic_energy": "La 99%"}, {"frequency_cm-1": 77, "symmetry": "A2u (∥ c)", "relative_intensity": 8, "raman_active": false, "kinetic_energy": "Ba 76%"}, {"frequency_cm-1": 88, "symmetry": "B1u", "relative_intensity": null, "raman_active": false, "kinetic_energy": "La 99%"}, {"frequency_cm-1": 98, "symmetry": "Eu (⊥ c)", "relative_intensity": 2, "raman_active": false, "kinetic_energy": "La 72%"}, {"frequency_cm-1": 101, "symmetry": "A1u", "relative_intensity": null, "raman_active": false, "kinetic_energy": "S 100%"}, {"frequency_cm-1": 118, "symmetry": "Eg", "relative_intensity": null, "raman_active": true, "kinetic_energy": "S 56%, Zn 23%, La 17%"}, {"frequency_cm-1": 118, "symmetry": "B2u", "relative_intensity": null, "raman_active": false, "kinetic_energy": "S 100%", "motion": "turns ZnS₄ groups"}, {"frequency_cm-1": 122, "symmetry": "Eu (⊥ c)", "relative_intensity": 9, "raman_active": false, "kinetic_energy": "S 56%, Zn 31%"}, {"frequency_cm-1": 122, "symmetry": "A2g", "relative_intensity": null, "raman_active": false, "kinetic_energy": "La 59%, S 35%", "motion": "stretches La–S"}, {"frequency_cm-1": 124, "symmetry": "A1g", "relative_intensity": null, "raman_active": true, "kinetic_energy": "La 99%"}, {"frequency_cm-1": 124, "symmetry": "B2g", "relative_intensity": null, "raman_active": true, "kinetic_energy": "Zn 44%, La 40%, S 16%"}, {"frequency_cm-1": 131, "symmetry": "Eu (⊥ c)", "relative_intensity": 100, "raman_active": false, "kinetic_energy": "S 76%, La 22%", "motion": "stretches La–S"}, {"frequency_cm-1": 146, "symmetry": "A2u (∥ c)", "relative_intensity": 18, "raman_active": false, "kinetic_energy": "S 92%", "motion": "stretches La–S"}, {"frequency_cm-1": 147, "symmetry": "Eg", "relative_intensity": null, "raman_active": true, "kinetic_energy": "S 74%"}, {"frequency_cm-1": 147, "symmetry": "B1g", "relative_intensity": null, "raman_active": true, "kinetic_energy": "S 99%", "motion": "bends ZnS₄ groups"}, {"frequency_cm-1": 155, "symmetry": "Eu (⊥ c)", "relative_intensity": 10, "raman_active": false, "kinetic_energy": "S 42%, Zn 32%, La 25%", "motion": "stretches La–S"}, {"frequency_cm-1": 156, "symmetry": "A2g", "relative_intensity": null, "raman_active": false, "kinetic_energy": "S 65%, La 31%", "motion": "turns ZnS₄ groups"}, {"frequency_cm-1": 158, "symmetry": "A2u (∥ c)", "relative_intensity": 30, "raman_active": false, "kinetic_energy": "S 76%, Zn 17%"}, {"frequency_cm-1": 164, "symmetry": "B1u", "relative_intensity": null, "raman_active": false, "kinetic_energy": "S 99%", "motion": "bends ZnS₄ groups"}, {"frequency_cm-1": 177, "symmetry": "Eg", "relative_intensity": null, "raman_active": true, "kinetic_energy": "S 74%, Zn 20%", "motion": "bends ZnS₄ groups"}, {"frequency_cm-1": 187, "symmetry": "A2u (∥ c)", "relative_intensity": 2, "raman_active": false, "kinetic_energy": "Zn 47%, La 36%"}, {"frequency_cm-1": 189, "symmetry": "B2g", "relative_intensity": null, "raman_active": true, "kinetic_energy": "La 53%, S 25%, Zn 22%", "motion": "stretches La–S"}, {"frequency_cm-1": 205, "symmetry": "B2g", "relative_intensity": null, "raman_active": true, "kinetic_energy": "S 74%, Zn 20%", "motion": "bends ZnS₄ groups"}, {"frequency_cm-1": 206, "symmetry": "Eu (⊥ c)", "relative_intensity": 31, "raman_active": false, "kinetic_energy": "S 97%", "motion": "stretches La–S"}, {"frequency_cm-1": 213, "symmetry": "A1u", "relative_intensity": null, "raman_active": false, "kinetic_energy": "S 100%"}, {"frequency_cm-1": 215, "symmetry": "A1g", "relative_intensity": null, "raman_active": true, "kinetic_energy": "S 100%", "motion": "bends ZnS₄ groups"}, {"frequency_cm-1": 240, "symmetry": "Eu (⊥ c)", "relative_intensity": 0, "raman_active": false, "kinetic_energy": "S 98%", "motion": "stretches La–S"}, {"frequency_cm-1": 310, "symmetry": "Eg", "relative_intensity": null, "raman_active": true, "kinetic_energy": "S 88%", "motion": "stretches Zn–S antisymmetrically"}, {"frequency_cm-1": 341, "symmetry": "Eu (⊥ c)", "relative_intensity": 31, "raman_active": false, "kinetic_energy": "S 91%", "motion": "stretches Zn–S antisymmetrically"}, {"frequency_cm-1": 352, "symmetry": "A2u (∥ c)", "relative_intensity": 31, "raman_active": false, "kinetic_energy": "S 82%, Zn 17%", "motion": "stretches Zn–S antisymmetrically"}, {"frequency_cm-1": 364, "symmetry": "B1u", "relative_intensity": null, "raman_active": false, "kinetic_energy": "S 100%", "motion": "stretches Zn–S symmetrically"}, {"frequency_cm-1": 368, "symmetry": "B2g", "relative_intensity": null, "raman_active": true, "kinetic_energy": "S 85%", "motion": "stretches Zn–S antisymmetrically"}, {"frequency_cm-1": 372, "symmetry": "A1g", "relative_intensity": null, "raman_active": true, "kinetic_energy": "S 99%", "motion": "stretches Zn–S symmetrically"}]}, "ground_state": {"method": "r²SCAN", "program": "dft", "energy_above_hull_meV_per_atom": 0, "magnetic_order": "none"}, "notes_on_the_results": {"notes": ["The Born charges, as means over directions and each element's atoms, are 2.87 for Ba, 4.14 for La, 2.07 for Zn and −2.65 for S."]}, "run_times": {"this_property": ["r²SCAN DFPT Γ-point phonons, permittivity and Born charges with their ground state (18 atoms, 32 k-points, 32-point k-mesh for the density and further k-points of its own for the field's response): 43 s on 16 vCPUs (AMD EPYC)."]}}